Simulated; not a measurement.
{"film": "amorphous La₂Hf₂O₇", "gas": "NH₃", "bond": "La–O", "reaction": "La–O + NH₃ → La–NH₂ + H–O", "method": "Plane-wave PAW DFT in VASP 6.6.1, at Γ, in fixed periodic cells with one molecule and no spin. The learned potential PET-MAD, with D3(BJ), proposed paths from each bond's roomiest sides, chose the bonds that DFT repeats, and chose the optimiser's steps. r²SCAN+rVV10 converged every minimum and saddle on its own forces at 400 eV, and relaxed down both sides of each saddle. Vibrations, and the energies that an outcome or a doubt quotes, are also at those settings. The other energies are single points at those structures, at 600 eV and with harder PAW datasets for most non-metals, in r²SCAN+rVV10, r²SCAN, rev-vdW-DF2 and PBE0-D3(BJ), of which the last three may prefer other structures. The top and the products were also tried as a triplet and with opposed spins, in r²SCAN+rVV10.", "cells": "The film is modelled by 6 periodic cells, with no surface, which were chosen from 8 for a low energy and a wide gap. First the learned potential PET-MAD-S 1.6 quenched them from the melt at a median of about 80 K/ps, with springs to keep hot anions from pairing. r²SCAN, in an earlier build of our DFT code, then aged each by keeping whichever of over 100 local disturbances lowered it, and r²SCAN+rVV10 relaxed it to zero stress. This record uses 2 of them, with their atoms relaxed again in VASP.", "atoms_in_a_cell": {"Hf": 20, "La": 20, "O": 70}, "check_against_measurements": "These reactions missed our check against the literature, which is thin, and covers only H₂O and H₂ at Si–O, Ge–O, Si–Si and Si–N. With zero-point energies, r²SCAN+rVV10's lowest energies of reaction were 0.5 to 1.6 eV under four measured enthalpies, in silica, a sodium silicate and amorphous silicon, with one sign right. That mean error of 1.1 eV, or 530% of their size, misses both our first mark of 35% and the looser 0.3 eV that replaced it. Looking afterwards, we found each measured value between our lowest and typical ones, so these quickly made cells' most strained bonds are probably weaker than those that such measurements see. Only two of three measured orders were right, as H₂ came out harder to free from silicon than from its nitride. Two barriers met their mark of 25% on average, which says little: H₂'s release from silicon was 36% too high, and SiO₂'s typical barrier for H₂O matched a value that a model only extrapolates from the growth of cracks.", "known_errors": "In 14 such reactions of small molecules, all four functionals put the top too low against CCSD(T), by 0.16 to 0.23 eV on average (12 to 18%). So their agreement doesn't bound the error, and a rate may be 10³ to 10⁴ times too high at 25 °C, though tunnelling would raise the true one. Their energies of reaction were 0.03 to 0.05 eV off (4 to 8%). At 26 bonds in films, none of them a sulphide or selenide, our second DFT code agreed in r²SCAN+rVV10 to about 0.01 eV (1 to 2%). So did a 2×2×2 mesh, but for In₂O₃ and silicon's Si–Si, where it was 0.05 to 0.08 eV higher (3 to 13%). The search can miss the molecule's lowest pose near a bond, which leaves a barrier too low. The rest is by the learned potential. In a cell twice as wide, tops moved by 0.05 eV on average (3%) and products by 0.08 eV (13%), mostly down. The choice of random bonds leaves a typical value unsure by about 0.2 eV (11% of a top, and 27% of an energy of reaction), and a lowest value depends on these cells' few most strained bonds. The search is less sure in a film with a metal. In three of six such cases, twice the effort found a top or products 0.3 to 0.4 eV lower (about half the lowest values' mean size). It moved medians by up to 0.4 eV (45% of their mean size) for H₂O, and by up to 1.9 eV (160%) for HBr in Al₂O₃, so a large molecule's typical values in a dense film mean little.", "definitions": "The molecule H–Y splits across one of the film's bonds M–X, to give M–Y and X–H. Here M is La, X is O, and Y is the molecule's N. At a metal, Y usually ends among several cations, of which M is only one and needn't be the nearest, so a film's different bonds can give much the same products. Energies over the free gas include the strain of making room in a cell of fixed volume, which a surface would spare, and which can outweigh the bonds' own energies in a dense film or for a large molecule. The molecule reacts alone, inside the film. A second molecule, a surface, a charge or a radical can lower the barrier greatly. Other reactions, as where H goes to an atom that isn't bonded to M, weren't searched, and may be easier or end lower. These products too may lie lower once they have moved further apart. The top is the path's highest saddle, and the barrier counts from the lowest minimum found before it, which is usually the intact molecule near the bond or bound to M. Its way through the film to that minimum isn't included, and may be the slower step. The potential also proposed other forms of the molecule and of the products near the path's two ends, and the ways between those and the path weren't followed. The energy of reaction is that of the products' lowest form found. Where the film relaxed lower once the gas was taken away, energies count from that. Rates are for one bond, by harmonic transition-state theory, with no tunnelling or back reaction. Only the molecule, M, X and X's own H vibrate, none more softly than 60 cm⁻¹. A prefactor goes with the barrier as given, and so holds the zero-point term. The rate at 1 bar is the rate once there times the chance that a molecule is there, in equilibrium with an ideal gas, and free energies have each gas at 1 bar. The film needn't last at these temperatures.", "search": "The cells have 270 such bonds. The potential searched 16 at random, and 16 more whose tops or products were their cell's lowest in a quicker look at the rest. At the random ones it found a saddle at 15 and products that didn't last at 1. Those counts aren't DFT's.", "summary_eV": {"the lowest top over the free gas": {"r²SCAN+rVV10": 0.03, "r²SCAN": 0.37, "rev-vdW-DF2": 0.27, "PBE0-D3(BJ)": 0.0, "note": "It isn't known whether the film goes back to what it was once the gas is taken away."}, "the barrier at the bond with the lowest top": {"r²SCAN+rVV10": 0.15, "r²SCAN": 0.14, "rev-vdW-DF2": 0.18, "PBE0-D3(BJ)": 0.16, "note": "It isn't known whether the film goes back to what it was once the gas is taken away."}, "a typical barrier": {"note": "None is given at a metal, where it would mostly measure dragging a bound molecule from another cation to a crowded bond."}, "a typical energy of reaction": {"r²SCAN+rVV10": 1.09, "r²SCAN": 1.44, "rev-vdW-DF2": 1.26, "PBE0-D3(BJ)": 1.02, "note": "It's over 3 bonds. M and X stay bonded at 2 of them. A doubt at one of them: With the gas taken from the path's start, the film relaxes to a form 0.88 eV over its first, so energies over the bare film may be too high by as much, and the barrier off by as much. A doubt at one of them: It isn't known whether the film goes back to what it was once the gas is taken away."}}, "methods_agree_on": {"the sign of the lowest energy of reaction": false, "the sign of a typical energy of reaction": true, "the order of the bonds' tops": false, "the order of their energies of reaction": true}, "bonds": [{"cell": 1, "atoms_M_and_X": [31, 77], "chosen_for": "being typical", "outcome": "The path has one saddle. The products' lowest form is 0.27 eV under the path's own end. M and X stay bonded in the products.", "over_the_free_gas_and_the_bare_film_eV": {"before the top": {"r²SCAN+rVV10": 1.52, "r²SCAN": 1.85, "rev-vdW-DF2": 1.63, "PBE0-D3(BJ)": 1.38}, "top": {"r²SCAN+rVV10": 1.67, "r²SCAN": 2.0, "rev-vdW-DF2": 1.78, "PBE0-D3(BJ)": 1.51}, "products": {"r²SCAN+rVV10": 1.21, "r²SCAN": 1.55, "rev-vdW-DF2": 1.37, "PBE0-D3(BJ)": 1.05}}, "barrier_eV": {"r²SCAN+rVV10": 0.15, "r²SCAN": 0.15, "rev-vdW-DF2": 0.15, "PBE0-D3(BJ)": 0.13}, "r²SCAN+rVV10": {"zero-point_energies_to_add_eV": {"before the top": 0.12, "top": 0.0, "products": 0.07}, "top's_imaginary_wavenumber_with_the_rest_of_the_film_held_per_cm": 882, "bare_film": {"M's_neighbours_Å": "O 2.33, O 2.41, O 2.54, O 2.55, O 2.60, O 2.67, O 2.82, O 2.90", "X's_neighbours_Å": "Hf 2.02, La 2.55, La 2.65, La 2.68", "angles_at_X_from_M_degrees": [101, 111, 115], "distances_Å": {"M–X": 2.55}, "Bader_charges": {"M": 2.16, "X": -1.36}, "gap_at_Γ_eV": {"r²SCAN+rVV10": 4.2, "PBE0-D3(BJ)": 5.87}}, "before the top": {"distances_Å": {"M–X": 2.52, "M–Y": 2.96, "Y–H": 1.06, "X–H": 1.73}, "Bader_charges": {"M": 2.15, "X": -1.36, "Y": -1.45, "H": 0.44}, "Y's_neighbours_Å": "H 1.04, H 1.05, H 1.06, Hf 2.24, La 2.96, La 3.08, La 3.09, La 3.12", "other_bonds_changed": {"made": {"Hf–N(Y)": 1, "Hf–O": 2, "La–O": 1}, "parted": {"Hf–O": 1, "La(M)–O": 1, "La–O": 1, "La–O(X)": 1}}, "gap_at_Γ_eV": {"r²SCAN+rVV10": 3.98, "PBE0-D3(BJ)": 5.86}}, "top": {"distances_Å": {"M–X": 2.59, "M–Y": 2.87, "Y–H": 1.29, "X–H": 1.24}, "Bader_charges": {"M": 2.16, "X": -1.34, "Y": -1.5, "H": 0.51}, "other_bonds_changed": {"made": {"Hf–N(Y)": 1, "Hf–O": 2, "La–O": 1}, "parted": {"Hf–O": 1, "La(M)–O": 1, "La–O": 1, "La–O(X)": 1}}, "gap_at_Γ_eV": {"r²SCAN+rVV10": 3.96, "PBE0-D3(BJ)": 5.85}}, "products": {"distances_Å": {"M–X": 2.66, "M–Y": 2.9, "Y–H": 3.86, "X–H": 0.97}, "Bader_charges": {"M": 2.17, "X": -1.35, "Y": -1.53, "H": 0.59}, "Y's_neighbours_Å": "H 1.03, H 1.03, Hf 2.13, La 2.87, La 2.90, La 3.03, La 3.18", "other_bonds_changed": {"made": {"Hf–N(Y)": 1, "Hf–O": 2, "La–N(Y)": 1, "La–O": 1}, "parted": {"Hf–O": 1, "La(M)–O": 1, "La–O": 1, "La–O(X)": 1}}, "gap_at_Γ_eV": {"r²SCAN+rVV10": 4.03, "PBE0-D3(BJ)": 5.82}}, "rates": {"25 °C": {"log10_prefactor_per_s": 14.7, "log10_rate_once_there_per_s": 12.2, "log10_rate_at_1_bar_per_s": -23.5, "its_range_over_the_methods": [-29.2, -20.9], "free_energy_of_reaction_eV": 1.72}, "400 °C": {"log10_prefactor_per_s": 13.8, "log10_rate_once_there_per_s": 12.7, "log10_rate_at_1_bar_per_s": -8.2, "its_range_over_the_methods": [-10.7, -7.0], "free_energy_of_reaction_eV": 2.3}, "900 °C": {"log10_prefactor_per_s": 13.6, "log10_rate_once_there_per_s": 12.9, "log10_rate_at_1_bar_per_s": -2.8, "its_range_over_the_methods": [-4.3, -2.1], "free_energy_of_reaction_eV": 3.03}}}, "doubts": ["Some of these results are doubtful; see the notes after them."], "notes_on_the_results": {"doubts": ["With the gas taken from the path's start, the film relaxes to a form 0.88 eV over its first, so energies over the bare film may be too high by as much, and the barrier off by as much.", "The path's own end is only 0.16 eV under its top, so the way on to the products' lowest form may pass higher."]}}, {"cell": 1, "atoms_M_and_X": [35, 64], "chosen_for": "being typical", "outcome": "The path has one saddle. M and X stay bonded in the products.", "over_the_free_gas_and_the_bare_film_eV": {"top": {"r²SCAN+rVV10": 1.68, "r²SCAN": 2.01, "rev-vdW-DF2": 1.93, "PBE0-D3(BJ)": 1.6}, "products": {"r²SCAN+rVV10": 0.81, "r²SCAN": 1.13, "rev-vdW-DF2": 1.05, "PBE0-D3(BJ)": 0.7}}, "r²SCAN+rVV10": {"zero-point_energies_to_add_eV": {"top": 0.04, "products": 0.08}, "top's_imaginary_wavenumber_with_the_rest_of_the_film_held_per_cm": 330, "bare_film": {"M's_neighbours_Å": "O 2.33, O 2.37, O 2.37, O 2.54, O 2.57, O 2.69", "X's_neighbours_Å": "La 2.33, La 2.50, La 2.57, La 2.59", "angles_at_X_from_M_degrees": [97, 98, 146], "distances_Å": {"M–X": 2.57}, "Bader_charges": {"M": 2.16, "X": -1.38}, "gap_at_Γ_eV": {"r²SCAN+rVV10": 4.2, "PBE0-D3(BJ)": 5.87}}, "top": {"distances_Å": {"M–X": 3.3, "M–Y": 2.51, "Y–H": 2.81, "X–H": 0.97}, "Bader_charges": {"M": 2.13, "X": -1.28, "Y": -1.39, "H": 0.52}, "other_bonds_changed": {"made": {"La–O": 1, "La–N(Y)": 1}, "parted": {"La–O": 1}}, "gap_at_Γ_eV": {"r²SCAN+rVV10": 3.41, "PBE0-D3(BJ)": 5.21}}, "products": {"distances_Å": {"M–X": 2.87, "M–Y": 2.5, "Y–H": 3.69, "X–H": 1.01}, "Bader_charges": {"M": 2.15, "X": -1.38, "Y": -1.42, "H": 0.61}, "Y's_neighbours_Å": "H 1.02, H 1.03, La 2.50, La 2.67, La 3.10, La 3.12", "other_bonds_changed": {"made": {"La–N(Y)": 1}}, "gap_at_Γ_eV": {"r²SCAN+rVV10": 3.39, "PBE0-D3(BJ)": 5.21}}, "rates": {"25 °C": {"free_energy_of_reaction_eV": 1.34}, "400 °C": {"free_energy_of_reaction_eV": 1.97}, "900 °C": {"free_energy_of_reaction_eV": 2.76}}}, "doubts": ["Some of these results are doubtful; see the notes after them."], "notes_on_the_results": {"doubts": ["The path's stretches weren't all joined by saddles' own descents, so it may have a further hump."]}}, {"cell": 2, "atoms_M_and_X": [21, 86], "chosen_for": "a low top and low products", "outcome": "The path has one saddle. With the final settings and zero-point energies next to no barrier is left, so it has no rate.", "over_the_free_gas_and_the_bare_film_eV": {"before the top": {"r²SCAN+rVV10": -0.12, "r²SCAN": 0.22, "rev-vdW-DF2": 0.09, "PBE0-D3(BJ)": -0.16}, "top": {"r²SCAN+rVV10": 0.03, "r²SCAN": 0.37, "rev-vdW-DF2": 0.27, "PBE0-D3(BJ)": 0.0}, "products": {"r²SCAN": 0.13, "rev-vdW-DF2": 0.09, "PBE0-D3(BJ)": -0.28}}, "barrier_eV": {"r²SCAN+rVV10": 0.15, "r²SCAN": 0.14, "rev-vdW-DF2": 0.18, "PBE0-D3(BJ)": 0.16}, "r²SCAN+rVV10": {"zero-point_energies_to_add_eV": {"before the top": 0.13, "top": -0.03, "products": 0.06}, "top's_imaginary_wavenumber_with_the_rest_of_the_film_held_per_cm": 701, "bare_film": {"M's_neighbours_Å": "O 2.25, O 2.41, O 2.41, O 2.41, O 2.55, O 2.81", "X's_neighbours_Å": "Hf 2.03, La 2.41, La 2.67", "angles_at_X_from_M_degrees": [86, 117], "distances_Å": {"M–X": 2.41}, "Bader_charges": {"M": 2.13, "X": -1.35}, "gap_at_Γ_eV": {"r²SCAN+rVV10": 4.23, "PBE0-D3(BJ)": 6.05}}, "before the top": {"distances_Å": {"M–X": 2.6, "M–Y": 2.86, "Y–H": 1.03, "X–H": 1.88}, "Bader_charges": {"M": 2.13, "X": -1.36, "Y": -1.42, "H": 0.45}, "Y's_neighbours_Å": "H 1.03, H 1.03, H 1.04, La 2.60, La 2.86, La 3.12", "other_bonds_changed": {"made": {"Hf–O": 1, "La(M)–O": 1, "La–N(Y)": 1}}, "gap_at_Γ_eV": {"r²SCAN+rVV10": 4.26, "PBE0-D3(BJ)": 6.11}}, "top": {"distances_Å": {"M–X": 2.71, "M–Y": 2.85, "Y–H": 1.24, "X–H": 1.25}, "Bader_charges": {"M": 2.14, "X": -1.34, "Y": -1.48, "H": 0.55}, "other_bonds_changed": {"made": {"Hf–O": 1, "La–N(Y)": 2}}, "gap_at_Γ_eV": {"r²SCAN+rVV10": 4.27, "PBE0-D3(BJ)": 6.16}}, "products": {"distances_Å": {"M–X": 3.01, "M–Y": 2.77, "Y–H": 1.72, "X–H": 0.98}, "Bader_charges": {"M": 2.13, "X": -1.34, "Y": -1.39, "H": 0.6}, "Y's_neighbours_Å": "H 1.02, H 1.03, La 2.70, La 2.72, La 2.77", "other_bonds_changed": {"made": {"Hf–O": 1, "La–N(Y)": 2}, "parted": {"La–O": 1}}, "gap_at_Γ_eV": {"r²SCAN+rVV10": 4.32, "PBE0-D3(BJ)": 6.18}}, "atoms_about_M_at_the_top_Å": "La(M) 0.00 0.00 0.00; O 0.84 1.22 -1.71; O -1.68 0.97 -1.40; O 2.38 -0.63 0.00; O -1.71 -0.48 1.79; H(H) -0.42 -2.46 -0.58; O 1.55 1.37 1.54; H -0.50 -2.23 1.41; O(X) -0.78 -1.98 -1.68; N(Y) -0.19 -2.79 0.60; H 0.75 -3.10 0.86; O 1.45 -0.93 -3.26; La -2.90 -2.27 0.31; Hf 0.48 -2.64 -3.15; O 1.86 -3.56 -2.11; O -2.38 -3.51 2.33; O 1.96 -4.21 1.57; La -0.37 -4.96 2.16; O -1.09 -3.89 -3.85", "rates": {"25 °C": {"free_energy_of_reaction_eV": 0.3}, "400 °C": {"free_energy_of_reaction_eV": 0.9}, "900 °C": {"free_energy_of_reaction_eV": 1.65}}}, "doubts": ["It isn't known whether the film goes back to what it was once the gas is taken away."]}, {"cell": 2, "atoms_M_and_X": [25, 58], "chosen_for": "a low top", "outcome": "The path has one saddle. M and X stay bonded in the products.", "over_the_free_gas_and_the_bare_film_eV": {"before the top": {"r²SCAN+rVV10": -0.1, "r²SCAN": 0.24, "rev-vdW-DF2": 0.12, "PBE0-D3(BJ)": -0.16}, "top": {"r²SCAN+rVV10": 0.16, "r²SCAN": 0.49, "rev-vdW-DF2": 0.4, "PBE0-D3(BJ)": 0.11}, "products": {"r²SCAN+rVV10": 0.0, "r²SCAN": 0.34, "rev-vdW-DF2": 0.31, "PBE0-D3(BJ)": -0.08}}, "barrier_eV": {"r²SCAN+rVV10": 0.26, "r²SCAN": 0.26, "rev-vdW-DF2": 0.28, "PBE0-D3(BJ)": 0.26}, "r²SCAN+rVV10": {"zero-point_energies_to_add_eV": {"before the top": 0.12, "top": -0.03, "products": 0.08}, "top's_imaginary_wavenumber_with_the_rest_of_the_film_held_per_cm": 609, "bare_film": {"M's_neighbours_Å": "O 2.24, O 2.26, O 2.43, O 2.47, O 2.57", "X's_neighbours_Å": "Hf 2.01, La 2.40, La 2.43", "angles_at_X_from_M_degrees": [118, 129], "distances_Å": {"M–X": 2.43}, "Bader_charges": {"M": 2.14, "X": -1.34}, "gap_at_Γ_eV": {"r²SCAN+rVV10": 4.23, "PBE0-D3(BJ)": 6.05}}, "before the top": {"distances_Å": {"M–X": 2.55, "M–Y": 2.92, "Y–H": 1.04, "X–H": 1.76}, "Bader_charges": {"M": 2.13, "X": -1.34, "Y": -1.38, "H": 0.49}, "Y's_neighbours_Å": "H 1.02, H 1.04, H 1.04, La 2.60, La 2.92, La 3.13", "other_bonds_changed": {"made": {"Hf–O": 1, "La–N(Y)": 1}}, "gap_at_Γ_eV": {"r²SCAN+rVV10": 4.16, "PBE0-D3(BJ)": 6.04}}, "top": {"distances_Å": {"M–X": 2.65, "M–Y": 2.78, "Y–H": 1.32, "X–H": 1.17}, "Bader_charges": {"M": 2.13, "X": -1.33, "Y": -1.39, "H": 0.55}, "other_bonds_changed": {"made": {"Hf–O": 1, "La–N(Y)": 2}}, "gap_at_Γ_eV": {"r²SCAN+rVV10": 4.21, "PBE0-D3(BJ)": 6.1}}, "products": {"distances_Å": {"M–X": 2.68, "M–Y": 2.69, "Y–H": 2.14, "X–H": 0.98}, "Bader_charges": {"M": 2.13, "X": -1.32, "Y": -1.4, "H": 0.61}, "Y's_neighbours_Å": "H 1.02, H 1.03, La 2.68, La 2.68, La 2.69", "other_bonds_changed": {"made": {"Hf–O": 1, "La–N(Y)": 2}, "parted": {"La–O": 1}}, "gap_at_Γ_eV": {"r²SCAN+rVV10": 4.1, "PBE0-D3(BJ)": 5.97}}, "atoms_about_M_at_the_top_Å": "La(M) 0.00 0.00 0.00; O 0.68 0.83 1.92; O 2.13 0.71 -0.69; O -0.60 -2.24 0.53; H(H) -1.07 2.13 -0.50; O 1.48 -1.67 -1.11; O(X) -2.04 1.69 -0.02; N(Y) -0.03 2.49 -1.23; H 0.75 2.67 -0.57; H 0.31 1.97 -2.04; O -0.93 3.04 2.11; Hf -2.90 2.70 1.55; La -2.65 2.93 -2.15; O -4.46 1.22 1.32; O -1.59 4.66 -0.41; O -0.77 3.10 -3.93; La 0.12 4.92 -2.25", "rates": {"25 °C": {"log10_prefactor_per_s": 15.1, "log10_rate_once_there_per_s": 10.7, "log10_rate_at_1_bar_per_s": 2.7, "its_range_over_the_methods": [-3.0, 3.5], "free_energy_of_reaction_eV": 0.54}, "400 °C": {"log10_prefactor_per_s": 13.9, "log10_rate_once_there_per_s": 12.0, "log10_rate_at_1_bar_per_s": 3.7, "its_range_over_the_methods": [1.2, 4.1], "free_energy_of_reaction_eV": 1.16}, "900 °C": {"log10_prefactor_per_s": 13.6, "log10_rate_once_there_per_s": 12.5, "log10_rate_at_1_bar_per_s": 4.3, "its_range_over_the_methods": [2.9, 4.5], "free_energy_of_reaction_eV": 1.93}}}}, {"cell": 2, "atoms_M_and_X": [29, 69], "chosen_for": "being typical", "outcome": "The path has one saddle.", "over_the_free_gas_and_the_bare_film_eV": {"top": {"r²SCAN+rVV10": 1.61, "r²SCAN": 1.99, "rev-vdW-DF2": 1.74, "PBE0-D3(BJ)": 1.66}}, "r²SCAN+rVV10": {"zero-point_energies_to_add_eV": {"top": 0.03, "products": 0.06}, "top's_imaginary_wavenumber_with_the_rest_of_the_film_held_per_cm": 586, "bare_film": {"M's_neighbours_Å": "O 2.40, O 2.45, O 2.46, O 2.48, O 2.55, O 2.59, O 2.67, O 3.08", "X's_neighbours_Å": "Hf 2.09, La 2.33, La 2.38, La 2.55", "angles_at_X_from_M_degrees": [90, 102, 103], "distances_Å": {"M–X": 2.55}, "Bader_charges": {"M": 2.15, "X": -1.34}, "gap_at_Γ_eV": {"r²SCAN+rVV10": 4.23, "PBE0-D3(BJ)": 6.05}}, "top": {"distances_Å": {"M–X": 2.75, "M–Y": 2.88, "Y–H": 2.3, "X–H": 0.97}, "Bader_charges": {"M": 2.14, "X": -1.36, "Y": -1.57, "H": 0.61}, "other_bonds_changed": {"made": {"Hf–O": 1, "Hf–N(Y)": 1, "La–N(Y)": 1, "La–O": 1}}, "gap_at_Γ_eV": {"r²SCAN+rVV10": 3.9, "PBE0-D3(BJ)": 5.71}}, "products": {"distances_Å": {"M–X": 3.25, "M–Y": 2.73, "Y–H": 3.56, "X–H": 0.98}, "Bader_charges": {"M": 2.14, "X": -1.33, "Y": -1.55, "H": 0.61}, "Y's_neighbours_Å": "H 1.03, H 1.03, Hf 2.20, La 2.73, La 3.02, La 3.04", "other_bonds_changed": {"made": {"Hf–O": 1, "Hf–N(Y)": 1, "La–O": 1}, "parted": {"La–O": 1}}, "gap_at_Γ_eV": {"r²SCAN+rVV10": 4.07, "PBE0-D3(BJ)": 5.9}}, "rates": {"25 °C": {"free_energy_of_reaction_eV": 1.78}, "400 °C": {"free_energy_of_reaction_eV": 2.38}, "900 °C": {"free_energy_of_reaction_eV": 3.12}}}, "doubts": ["It isn't known whether the film goes back to what it was once the gas is taken away.", "Some of these results are doubtful; see the notes after them."], "notes_on_the_results": {"doubts": ["The path's stretches weren't all joined by saddles' own descents, so it may have a further hump.", "At the top, the test of other spins didn't finish."]}}, {"cell": 2, "atoms_M_and_X": [29, 86], "chosen_for": "a low top and low products", "no_result": "r²SCAN+rVV10 gave no result here. The search hadn't ended after 21 DFT calculations."}], "run_times": ["a relaxation of the film alone, in VASP, with no result: 7,528 s on 16 vCPUs (Intel Xeon).", "r²SCAN+rVV10 relaxation of the film alone, in VASP, 2 runs (110 atoms): 914 to 8,326 s each on 16 vCPUs (AMD EPYC).", "a search for the reaction's paths with the learned potential PET-MAD and D3(BJ), 2 runs (114 atoms): 5,531 to 6,071 s each on 8 vCPUs (AMD EPYC).", "r²SCAN+rVV10 search for the saddle and its two sides, in VASP, with the learned potential PET-MAD choosing the steps, 6 runs (114 atoms): 5,026 to 30,131 s each on 16 vCPUs (AMD EPYC, Intel Xeon).", "r²SCAN+rVV10 relaxation of the products, in VASP, with the learned potential PET-MAD choosing the steps, 6 runs (114 atoms): 1,033 to 10,878 s each on 16 vCPUs (AMD EPYC, Intel Xeon).", "single points in r²SCAN+rVV10, then rev-vdW-DF2, then r²SCAN, then PBE0-D3(BJ), in VASP, 15 runs (4 to 114 atoms): 165 to 23,550 s each on 16 vCPUs (AMD EPYC, Intel Xeon).", "r²SCAN+rVV10 vibrations of the reacting atoms, by finite differences, in VASP, 18 runs (110 to 114 atoms): 2,691 to 25,587 s each on 16 vCPUs (AMD EPYC, Intel Xeon).", "r²SCAN+rVV10 single points with no spin, opposed spins and as a triplet, in VASP, 8 runs (114 atoms): 3,111 to 10,240 s each on 16 vCPUs (AMD EPYC, Intel Xeon).", "r²SCAN+rVV10 relaxation of the film once the gas is taken out, in VASP, with the learned potential PET-MAD choosing the steps, 5 runs (110 atoms): 1,254 to 21,414 s each on 16 vCPUs (AMD EPYC, Intel Xeon).", "single points with other spins, in VASP, with no result as it passed its time limit, 2 runs: 10,804 s each on 16 vCPUs (Intel Xeon).", "r²SCAN+rVV10 single points with no spin, opposed spins and as a triplet, in VASP (114 atoms): 7,814 s on 32 vCPUs (AMD EPYC).", "single points in each functional, in VASP, with no result as it passed its time limit: 28,804 s on 16 vCPUs (Intel Xeon).", "single points in r²SCAN+rVV10, then rev-vdW-DF2, then r²SCAN, then PBE0-D3(BJ), in VASP (114 atoms): 10,625 s on 32 vCPUs (Intel Xeon).", "single points with other spins, in VASP, with no result as it passed its time limit: 10,804 s on 32 vCPUs (Intel Xeon).", "r²SCAN+rVV10 relaxation and vibrations of the free gas, in VASP (4 atoms): 650 s on 16 vCPUs (Intel Xeon)."]}